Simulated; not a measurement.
{"formula": "HoMoO4Cl", "space_group": "C2/m", "property": "elastic stiffness", "method": {"name": "r²SCAN, from the stresses under strains of about 1% with the atoms relaxed, at 0 K", "program": "our DFT code", "known_error": "In our tests of r²SCAN on semiconductors and insulators without moments, the bulk modulus was typically 6% from the measured one (167 crystals), and the shear modulus 4%, mostly too high (57)."}, "notes": ["The constants are the independent ones, in Voigt's notation, with x along a and y in the plane of a and b.", "The first three moduli are a polycrystal's, as Hill's means of Reuss's and Voigt's bounds, and they give the sound speeds and the Debye temperature. The hydrostatic bulk modulus is a single crystal's, in the limit of zero pressure. The minimum conductivity is Cahill's estimate of what vibrations alone would carry in the same solid fully disordered, at high temperature, and isn't the crystal's.", "An elastically stable crystal can still have unstable vibrations.", "With 4f held in the core, any softening from those electrons' order or their response to a strain is left out. In our tests on 19 such crystals of trivalent lanthanides, eight of them elements, the bulk modulus was typically 4% from the measured one.", "The remaining notes are on the crystal's structure and ground state.", "Ho is calculated as trivalent, with its 4f electrons held in the core, so their moment and levels are left out. Its PAW file is pslibrary's, regenerated with an added f projector that was set by agreement with VASP.", "The gap in r²SCAN is usually too narrow, but the 4f levels that are left out, above all Pr's and Tb's, can really lie inside a wide gap, and make the real one narrower still."], "caution": "Some of these results are doubtful; see the notes after them.", "structure": {"cell": {"a": 10.189, "b": 7.191, "c": 6.801, "beta": 107.34}, "sites": [["Ho", "4i", 0.2229, 0, 0.1104], ["Mo", "4i", 0.3625, 0, 0.7314], ["O", "4i", 0.2955, 0, 0.4644], ["O", "4i", 0.4576, 0, 0.1996], ["O", "8j", 0.2003, 0.3098, 0.1533], ["Cl", "4i", 0.0091, 0, 0.764]], "relaxed_in": "r²SCAN", "starting_structure": "a calculated one from the Materials Project"}, "values": {"bulk_modulus_GPa": 82.2, "shear_modulus_GPa": 22.6, "young_modulus_GPa": 62.2, "poisson_ratio": 0.37, "elastically_stable": true, "elastic_constants_GPa": {"C11": 158, "C12": 45.2, "C13": 70.1, "C22": 167, "C23": 29.3, "C33": 132, "C44": 16.4, "C55": 38.0, "C66": 5.5, "C15": 9.5, "C25": -3.4, "C35": -4.7, "C46": 5.0}, "density_g_per_cm3": 5.03, "hydrostatic_bulk_modulus_GPa": 81.5, "bulk_modulus_bounds_GPa": [81.5, 82.9], "shear_modulus_bounds_GPa": [12.5, 32.8], "universal_anisotropy_index": 8.2, "bulk_over_shear_modulus": 3.63, "young_moduli_along_x_y_z_GPa": [111, 153, 97.8], "linear_compressibilities_along_x_y_z_per_TPa": [2.79, 4.32, 5.17], "longitudinal_sound_speed_km_per_s": 4.72, "transverse_sound_speed_km_per_s": 2.12, "mean_sound_speed_km_per_s": 2.39, "debye_temperature_K": 277, "minimum_lattice_thermal_conductivity_W_per_m_K": 0.75}, "ground_state": {"method": "r²SCAN", "program": "our DFT code", "energy_above_hull_meV_per_atom": 0, "magnetic_order_without_4f_moments": "none"}, "notes_on_the_results": {"notes": ["The crystal is so anisotropic that its polycrystal's shear modulus, and what follows from that, is only a rough guide."]}, "run_times": {"this_property": ["Our DFT code, r²SCAN relaxation in a fixed cell for the elastic constants, 9 runs (14 atoms, 84 k-points): from 7 s (1 step) to 25 s (6 steps) on 16 vCPUs (AMD EPYC), summing to 2.4 min."]}}